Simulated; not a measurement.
{"material": "amorphous SiO₂/largely crystalline HfO₂ with an oxide layer of 75% La and 25% B", "family": "dipole layers between amorphous silica and largely crystalline hafnia", "design": {"dopant": "B", "codopant": "La", "share": 75}, "added_cations_1e14_per_cm2": {"B": 1.81, "La": 5.44}, "method": "Learned potentials made this structure. NEP89 quenched the two films, and PET-MAD relaxed them, and then, with every mass set to 25 u, melted the middle of the stack at 5000 K, held it at 3200 K for 4.5 ps, cooled it to 1400 K in 9 ps and then to 100 K, and relaxed it. r²SCAN at 500 eV (PAW, Γ point, dipole correction) then relaxed it for up to 12 steps, towards 0.12 eV/Å. Atoms tagged 0 stayed where the potentials put them, and those tagged 2 moved as one body. The undoped stacks' and crystalline oxides' values were calculated beforehand in the DFT code, with the same PAW files. A threshold shift is the vacuum step of a blank, which is the same stack with a layer of HfO₂, less this stack's.", "check_against_measurements": "This method missed its check: for six elements, differences between mean shifts were 0.32 V off, where 0.25 was allowed and predicting no change gives 0.44. That supports a large change's direction, and not its size. The other quantities are unchecked.", "limits": "There is no silicon channel, gate metal or fixed charge, and the layer was put at the interface by hand. The potentials have no explicit long-range electrostatics. PET-MAD's energies favour large dipoles more than r²SCAN's do, so it probably exaggerates differences between layers. The slab's free faces can set its gap. The melt's height is fixed by an assumed volume for each oxide, which the added thickness mostly repeats.", "note": "This is one small glass. Its step scatters from glass to glass by 0.6 to 1.2 V, depending on the layer, so only the mean of many is a prediction. A state's shares are as the DFT code divides it among the atoms, and another division would give other shares.", "zero_of_the_shifts": "The blank only adds HfO₂ to HfO₂, which should shift nothing, yet its vacuum step lies 0.26 ± 0.05 V from that of the stack with no layer, for an unknown cause. So the zero of these shifts is unsure by about that much, and those from the blank were mostly more negative than the measured ones.", "threshold_shift_of_all_cells_V": {"mean": -0.609, "standard_error": 0.068, "cells": 127, "mean_from_the_stack_with_no_layer": -0.345}, "r2SCAN": {"vacuum_step_hafnia_less_silica_eV": -0.137, "slab_gap_eV": 3.532, "highest_filled_state_shares": {"O": 0.95, "Si": 0.0, "Hf": 0.03, "La": 0.02, "B": 0.0}, "lowest_empty_state_shares": {"O": 0.45, "Si": 0.33, "Hf": 0.0, "La": 0.22, "B": 0.0}, "threshold_shift_V": -0.87, "largest_force_left_eV_per_angstrom": 0.1, "dopants": {"B": {"effective_coordination_number": 2.99, "oxygen_bond_angstrom": 1.376, "share_of_its_oxygens_on_Si": 0.17, "share_of_its_oxygens_on_Hf": 0.67}, "La": {"effective_coordination_number": 5.18, "oxygen_bond_angstrom": 2.409, "share_of_its_oxygens_on_Si": 0.44, "share_of_its_oxygens_on_Hf": 0.52}}, "Si_O_Si_bridges": 44, "oxygens_on_one_Si": 8, "O_O_bonds": 0}, "structure_from_the_learned_potentials": {"cell_angstrom": [10.5, 10.5, 29.0], "elements": "O Si O Si O O O O O O Si O Si O O O O Si O Si O O O Si O O Si O O O O Si Si Si O O Si O Si O O O O O O O Si Si Si O Si O Si Si O Si O O O O Si O Si Si O O O O O O Si O O Hf O O Hf Hf Hf Hf O Hf O O Hf O Hf Hf Hf Hf O Hf O O O Hf O O Hf Hf O O O O O O O O O O O Hf Hf O O O O O Hf O Hf Hf O Hf Hf O O O Hf O O O O O O O Hf O O O O O O O La La La La O La O La O O O B O B O O O O O O", "tags": "01110011101001001010010001100110000011100011000111010000011110111111101121121222211212222111122112211222212212121121222121121112222112111112121111111111111111111111", "positions_angstrom": [[3.092, 1.121, 7.457], [9.369, 9.978, 10.256], [5.54, 5.318, 9.376], [6.905, 8.601, 11.012], [2.183, 6.984, 5.666], [3.866, 6.94, 7.706], [2.265, 10.242, 9.418], [9.783, 8.7, 9.27], [3.084, 9.029, 11.694], [9.058, 6.115, 8.375], [5.911, 10.189, 13.447], [5.565, 9.463, 7.299], [1.804, 0.98, 8.422], [0.376, 6.579, 10.413], [3.583, 2.873, 5.643], [0.832, 9.074, 6.304], [8.81, 0.832, 9.547], [8.568, 6.41, 6.865], [4.614, 9.761, 14.306], [7.041, 9.083, 7.86], [3.903, 4.361, 7.94], [10.013, 7.824, 12.633], [1.005, 6.893, 7.978], [4.42, 4.039, 6.426], [9.868, 6.897, 5.975], [2.667, 6.497, 17.932], [5.493, 1.7, 11.163], [9.535, 0.22, 5.296], [8.294, 2.97, 7.926], [2.337, 1.024, 11.765], [6.001, 1.062, 12.57], [8.001, 0.454, 5.829], [0.483, 0.132, 6.031], [3.167, 1.306, 5.852], [6.786, 10.088, 5.091], [8.024, 4.979, 6.242], [0.261, 6.577, 12.037], [6.556, 7.013, 11.032], [4.662, 3.943, 12.992], [7.524, 7.674, 7.107], [7.779, 2.079, 5.65], [0.487, 0.898, 7.478], [6.766, 8.995, 9.443], [9.979, 5.115, 12.244], [7.997, 10.326, 7.358], [5.934, 3.531, 6.632], [3.774, 6.914, 6.062], [8.12, 2.313, 9.432], [3.1, 10.374, 10.84], [7.29, 10.171, 14.307], [7.532, 3.424, 6.574], [5.942, 9.019, 12.261], [3.947, 5.738, 8.813], [5.308, 9.598, 5.702], [4.627, 8.132, 5.35], [0.841, 7.464, 6.454], [4.285, 0.281, 5.284], [6.62, 2.094, 10.049], [4.534, 0.573, 10.485], [8.307, 9.356, 11.334], [0.976, 1.545, 11.081], [4.343, 5.45, 5.598], [10.257, 7.09, 9.043], [5.306, 6.001, 10.803], [8.868, 3.384, 10.403], [0.343, 2.723, 11.985], [1.296, 2.065, 9.562], [3.679, 6.366, 10.324], [8.508, 3.195, 13.104], [1.712, 0.873, 5.22], [9.425, 3.609, 11.9], [5.006, 5.478, 12.337], [3.778, 3.122, 21.902], [6.55, 8.04, 18.419], [7.186, 1.373, 16.022], [8.978, 8.369, 23.857], [9.237, 7.099, 16.515], [10.275, 3.118, 23.485], [2.364, 8.37, 22.384], [5.027, 3.118, 23.486], [6.498, 10.118, 22.094], [6.734, 1.435, 18.072], [3.097, 7.39, 15.683], [9.027, 6.617, 21.899], [8.731, 10.154, 19.722], [8.978, 1.371, 23.856], [10.275, 6.617, 23.484], [10.276, 10.117, 23.486], [7.612, 1.368, 22.381], [1.279, 4.754, 18.384], [2.432, 8.45, 20.27], [3.619, 2.984, 19.769], [10.367, 1.046, 20.19], [9.027, 10.117, 21.899], [3.729, 8.371, 23.86], [6.631, 4.66, 18.668], [7.8, 8.183, 20.139], [3.728, 4.875, 23.861], [2.362, 4.871, 22.385], [3.658, 7.002, 19.592], [4.547, 8.423, 18.377], [0.919, 4.868, 23.907], [3.728, 1.371, 23.859], [8.978, 4.87, 23.858], [1.25, 6.62, 22.096], [9.25, 0.411, 15.344], [9.029, 3.118, 21.898], [6.172, 8.367, 23.905], [5.732, 3.614, 14.132], [6.5, 3.118, 22.096], [9.059, 0.746, 17.999], [5.026, 10.117, 23.486], [0.158, 1.278, 16.734], [7.922, 6.292, 18.233], [6.171, 1.368, 23.908], [4.833, 1.234, 17.215], [1.249, 3.118, 22.098], [1.25, 10.12, 22.097], [7.613, 4.868, 22.381], [7.76, 1.484, 20.213], [2.362, 1.37, 22.385], [9.262, 6.436, 19.778], [10.451, 6.37, 18.049], [7.612, 8.369, 22.382], [1.324, 10.165, 19.777], [2.688, 4.899, 20.112], [1.923, 5.283, 16.187], [3.778, 10.12, 21.901], [5.026, 6.618, 23.485], [6.499, 6.618, 22.094], [3.778, 6.621, 21.901], [7.909, 4.853, 20.297], [7.506, 8.185, 16.704], [0.92, 8.369, 23.909], [5.496, 6.237, 19.294], [2.606, 1.358, 20.248], [9.407, 2.821, 19.7], [5.534, 2.955, 19.215], [10.426, 4.718, 19.96], [0.92, 1.368, 23.909], [9.234, 5.574, 15.308], [6.171, 4.867, 23.907], [6.833, 10.051, 18.703], [6.001, 4.407, 16.776], [3.403, 9.898, 16.549], [7.913, 3.668, 15.281], [0.129, 9.618, 13.949], [4.216, 3.243, 16.06], [1.67, 6.39, 12.843], [0.87, 4.396, 14.295], [8.006, 3.179, 18.145], [3.645, 7.559, 13.258], [2.92, 3.493, 17.988], [0.337, 2.941, 18.179], [1.586, 0.121, 17.914], [7.895, 0.461, 15.272], [0.053, 0.152, 11.173], [2.579, 6.46, 16.523], [10.272, 8.836, 19.576], [10.496, 8.292, 15.679], [4.715, 3.052, 11.619], [3.246, 3.961, 13.775], [1.548, 0.448, 15.395], [10.362, 2.885, 15.577]]}, "structure_after_r2SCAN": {"cell_angstrom": [10.5, 10.5, 29.0], "elements": "O Si O Si O O O O O O Si O Si O O O O Si O Si O O O Si O O Si O O O O Si Si Si O O Si O Si O O O O O O O Si Si Si O Si O Si Si O Si O O O O Si O Si Si O O O O O O Si O O Hf O O Hf Hf Hf Hf O Hf O O Hf O Hf Hf Hf Hf O Hf O O O Hf O O Hf Hf O O O O O O O O O O O Hf Hf O O O O O Hf O Hf Hf O Hf Hf O O O Hf O O O O O O O Hf O O O O O O O La La La La O La O La O O O B O B O O O O O O", "tags": "01110011101001001010010001100110000011100011000111010000011110111111101121121222211212222111122112211222212212121121222121121112222112111112121111111111111111111111", "positions_angstrom": [[3.092, 1.121, 7.457], [9.44, 9.961, 10.242], [5.606, 5.358, 9.232], [7.005, 8.534, 10.972], [2.183, 6.984, 5.666], [3.866, 6.94, 7.706], [2.241, 10.217, 9.391], [9.836, 8.662, 9.282], [3.042, 8.979, 11.667], [9.058, 6.115, 8.375], [6.007, 10.062, 13.36], [5.565, 9.463, 7.299], [1.804, 0.98, 8.422], [0.398, 6.445, 10.37], [3.583, 2.873, 5.643], [0.832, 9.074, 6.304], [8.927, 0.804, 9.488], [8.568, 6.41, 6.865], [4.716, 9.652, 14.223], [7.041, 9.083, 7.86], [3.903, 4.361, 7.94], [10.0, 7.772, 12.492], [1.005, 6.893, 7.978], [4.42, 4.039, 6.426], [9.868, 6.897, 5.975], [2.962, 6.344, 17.745], [5.545, 1.568, 11.069], [9.535, 0.22, 5.296], [8.294, 2.97, 7.926], [2.415, 0.999, 11.719], [6.042, 0.924, 12.471], [8.001, 0.454, 5.829], [0.483, 0.132, 6.031], [3.167, 1.306, 5.852], [6.786, 10.088, 5.091], [8.024, 4.979, 6.242], [0.245, 6.487, 11.993], [6.758, 6.928, 10.926], [4.83, 3.847, 12.852], [7.524, 7.674, 7.107], [7.779, 2.079, 5.65], [0.487, 0.898, 7.478], [6.781, 8.979, 9.429], [9.958, 5.04, 12.23], [7.997, 10.326, 7.358], [5.934, 3.531, 6.632], [3.774, 6.914, 6.062], [8.18, 2.254, 9.401], [3.119, 10.308, 10.797], [7.408, 10.035, 14.168], [7.532, 3.424, 6.574], [5.988, 8.872, 12.189], [3.947, 5.738, 8.813], [5.308, 9.598, 5.702], [4.627, 8.132, 5.35], [0.841, 7.464, 6.454], [4.285, 0.281, 5.284], [6.683, 1.954, 9.968], [4.563, 0.456, 10.395], [8.344, 9.38, 11.294], [1.048, 1.528, 11.061], [4.343, 5.45, 5.598], [10.268, 7.052, 9.051], [5.478, 5.953, 10.706], [8.933, 3.341, 10.34], [0.424, 2.713, 11.946], [1.348, 2.08, 9.548], [3.799, 6.339, 10.346], [8.52, 2.996, 12.97], [1.712, 0.873, 5.22], [9.461, 3.53, 11.85], [5.23, 5.363, 12.208], [4.125, 2.988, 21.691], [6.854, 7.904, 18.208], [7.417, 1.258, 15.845], [9.325, 8.235, 23.646], [9.554, 6.981, 16.326], [10.622, 2.983, 23.274], [2.711, 8.236, 22.173], [5.374, 2.984, 23.275], [6.846, 9.984, 21.883], [7.016, 1.286, 17.907], [3.344, 7.225, 15.5], [9.374, 6.483, 21.688], [9.023, 10.016, 19.518], [9.325, 1.237, 23.645], [10.622, 6.483, 23.273], [10.623, 9.983, 23.274], [7.959, 1.234, 22.17], [1.572, 4.613, 18.21], [2.755, 8.324, 20.048], [3.927, 2.839, 19.573], [10.653, 0.92, 19.959], [9.374, 9.983, 21.688], [4.076, 8.237, 23.649], [6.919, 4.53, 18.487], [8.116, 8.029, 19.926], [4.076, 4.74, 23.65], [2.71, 4.737, 22.174], [3.969, 6.859, 19.39], [4.846, 8.264, 18.144], [1.266, 4.734, 23.696], [4.076, 1.237, 23.648], [9.325, 4.736, 23.646], [1.597, 6.486, 21.885], [9.441, 0.232, 15.141], [9.376, 2.984, 21.687], [6.519, 8.233, 23.694], [5.896, 3.462, 13.969], [6.847, 2.983, 21.885], [9.292, 0.596, 17.784], [5.373, 9.983, 23.275], [0.366, 1.151, 16.532], [8.217, 6.147, 18.01], [6.518, 1.234, 23.696], [5.087, 1.071, 17.09], [1.596, 2.984, 21.886], [1.597, 9.986, 21.886], [7.96, 4.734, 22.17], [8.065, 1.359, 20.005], [2.709, 1.235, 22.174], [9.558, 6.312, 19.566], [10.753, 6.25, 17.859], [7.959, 8.234, 22.171], [1.609, 10.043, 19.59], [3.012, 4.761, 19.91], [2.167, 5.134, 16.017], [4.125, 9.985, 21.69], [5.373, 6.483, 23.274], [6.846, 6.484, 21.883], [4.125, 6.487, 21.69], [8.232, 4.704, 20.084], [7.831, 8.076, 16.508], [1.267, 8.234, 23.698], [5.814, 6.116, 19.122], [2.922, 1.213, 20.04], [9.696, 2.71, 19.497], [5.834, 2.828, 19.04], [10.739, 4.591, 19.768], [1.267, 1.233, 23.698], [9.502, 5.456, 15.13], [6.518, 4.733, 23.696], [7.104, 9.903, 18.538], [6.224, 4.292, 16.612], [3.645, 9.746, 16.452], [8.109, 3.578, 15.161], [0.386, 9.518, 13.764], [4.463, 3.064, 15.891], [1.674, 6.322, 12.764], [1.061, 4.256, 14.153], [8.283, 3.054, 17.938], [3.718, 7.406, 13.133], [3.186, 3.329, 17.806], [0.599, 2.819, 17.954], [1.818, 0.005, 17.723], [8.086, 0.32, 15.088], [0.118, 0.143, 11.16], [2.836, 6.3, 16.351], [10.568, 8.71, 19.365], [10.838, 8.141, 15.474], [4.8, 2.948, 11.486], [3.419, 3.932, 13.624], [1.762, 0.392, 15.204], [10.47, 2.743, 15.379]]}, "run_times": ["melt and quench of 2 cells with the learned potential PET-MAD, 64 runs (164 atoms): 2,073 to 5,187 s each on 4 vCPUs (AMD EPYC, Intel Xeon).", "r²SCAN relaxation, 127 runs (164 atoms): 141 to 1,256 s each on 16 vCPUs (AMD EPYC, Intel Xeon).", "HSE06 single point, 4 runs (164 atoms): 614 to 1,033 s each on 16 vCPUs (Intel Xeon)."]}